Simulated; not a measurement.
{"formula": "Fe3C", "space_group": "Pnma", "property": "a structure, formation energy and energy above competing phases from up to four learned potentials", "method": {"name": "a look by learned potentials, starting from the crystal as relaxed in r²SCAN", "program": "UPET 0.3.1; MACE 0.3.16; ASE 3.30", "run_in": "the learned potential PET-OMATPES", "as_run": ["Learned potentials relaxed the crystal again, with its symmetry kept, so the structure and all values here come from their relaxations and not from DFT's. They give no moments and no gap. This is PET-OMATPES's structure."], "in_general": "Up to four learned potentials, and not DFT, relax the crystal, its elements and its likeliest competing phases: PET-MAD 1.6 and PET-OMATPES, which learned r²SCAN, and PET-OMat and MACE-MPA-0, which learned PBE. The first that suits it gives the values. None has dispersion or tells magnetic orders apart. For nine in ten dense, nonmagnetic crystals, volume was within 1% of r²SCAN's, and energy above competing phases within 25 meV per atom. ASE relaxes each structure, and our own scripts compare their energies. A gas is taken as a solid, with a fixed correction to r²SCAN's gas in the potentials that learned that functional.", "caveats": ["In our tests against r²SCAN, PET-OMATPES's formation energies were typically 0.1 eV too high for each Fe (with a scatter of 0.15)."]}, "notes": ["potential | learned from | space group | volume (Å³ per atom) | formation energy (eV per atom) | height above the lowest mixture (meV per atom) | height above the formula's lowest other listed structure (meV per atom)", "In our tests against r²SCAN, PET-OMATPES's formation energies were typically 0.1 eV too high for each Fe (with a scatter of 0.15).", "Fixed settings of the potentials' relaxations of a crystal and its competing phases, unless a run says otherwise: BFGS moves the atoms and the cell together, in steps of up to 0.15 Å, until the forces are under 0.003 eV/Å or ten energies in a row lie within 0.04 meV per atom. It stops after 300 steps, or fewer in a cell of over 20 atoms, and has then settled only if its energy moved by under 2 meV per atom in the last fifth of those steps."], "structure": {"cell": {"a": 5.172, "b": 6.531, "c": 4.558}, "sites": [["Fe", "4c", 0.0393, 0.25, 0.1654], ["Fe", "8d", 0.1749, 0.0618, 0.663], ["C", "4c", 0.3738, 0.25, 0.9385]], "relaxed_in": "r²SCAN", "starting_structure": "a measured one from the Crystallography Open Database"}, "values": {"volume_in_a_learned_potential_at_its_own_relaxed_structure_in_Å³_per_atom": 9.59, "formation_energy_in_a_learned_potential_at_its_own_relaxed_structures_in_eV_per_atom": 0.141, "energy_above_competing_phases_in_a_learned_potential_at_its_own_relaxed_structures_in_meV_per_atom": 141}, "notes_on_the_results": {"notes": ["Learned potentials relaxed the crystal again, with its symmetry kept, so the structure and all values here come from their relaxations and not from DFT's. They give no moments and no gap. This is PET-OMATPES's structure.", "Relaxed Fe₃C: space group Pnma, 16 atoms in the primitive cell, 9.59 Å³ per atom, 7.78 g/cm³", "{\"group\": \"Pnma\", \"cell\": {\"a\": 5.174, \"b\": 6.534, \"c\": 4.537}, \"sites\": [[\"Fe\", \"4c\", 0.0375, 0.25, 0.1637], [\"Fe\", \"8d\", 0.174, 0.0618, 0.6638], [\"C\", \"4c\", 0.3727, 0.25, 0.9384]]}", "Neighbours: Fe1 has 2 C at 2.00 and 2.01 Å (146° apart) and 12 Fe at 2.44 to 2.70 Å. Fe2 has 3 C (1 at 2.03, 1 at 2.04 and 1 at 2.29 Å, the nearest two 99° apart) and 11 Fe at 2.44 to 2.70 Å. C has 8 Fe (6 at 2.00 to 2.04 and 2 at 2.29 Å).", "PET-OMATPES | r²SCAN | Pnma | 9.59 | 0.141 | 141 | −4", "PET-OMat | PBE | Pnma | 9.43 | 0.050 | 50 | −9", "MACE-MPA-0 | PBE | Pnma | 9.54 | 0.060 | 60 | 4", "Each potential's energies are on its own scale. It relaxed the elements too, and the listed phases that were likeliest to compete: 3 other structures of this formula. In PET-OMATPES the energy above these competing phases is 141 meV per atom, which is the height above the mixture. The crystal lies within 5 meV per atom of the lowest other listed structure in that potential, which counts as a tie.", "PET-MAD is left out, since it learned from calculations without spin. Given the above, the following numbers count as no result, and can be far off. PET-MAD gave a volume of 8.67 Å³ per atom, a formation energy of −0.237 eV per atom, a height of −237 meV per atom above the lowest mixture and a height of −87 meV per atom above the formula's lowest other listed structure.", "In each potential, the lowest mixture is 75% elemental Fe (space group Im-3m) and 25% elemental C (space group P6_3/mmc), by atoms. In PET-OMATPES, the formula's lowest other listed structure is Fe₃C (from the Materials Project, space group P6_322). In PET-OMat, MACE-MPA-0 and PET-MAD, it is Fe₃C (structure by analogy, space group R-3c).", "Relaxing the crystal took 20 steps in PET-OMATPES (from PET-OMat's result), 17 steps in PET-OMat and 18 steps in MACE-MPA-0."]}, "run_times": {"this_calculation": ["The learned potentials MACE-MPA-0, PET-MAD, PET-OMat and PET-OMATPES, relaxation in each, 8 runs: from 21 s (1 atom) to 46 s (16 atoms) on 4 vCPUs (AMD EPYC), summing to 4.3 min."]}}